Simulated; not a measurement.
{"formula": "PbTaSe2", "space_group": "P-6m2", "property": "plasma frequency and Fermi velocity", "method": {"name": "r²SCAN", "program": "The DFT code and BoltzTraP2 26.3.1", "known_error": "In our tests on 28 metals, its plasma frequencies missed the measured ones by 13% in the median and were mostly too high, most of all in the magnets Fe and FeSn, at 1.7 and 2.6 times the measured."}, "notes": ["BoltzTraP2 interpolated the bands from 420 irreducible k-points. The sums over the Fermi surface are at 300 K, without spin–orbit coupling. The plasma frequency is Drude's, unscreened. All electrons are taken to have one mean free path λ, which isn't calculated. Correlations that make electrons heavier are left out."], "caution": "The crystal's structure or ground state is in some doubt; see the notes after the results.", "structure": {"cell": {"a": 3.471, "c": 8.982}, "sites": [["Pb", "1a", 0, 0, 0], ["Ta", "1b", 0, 0, 0.5], ["Se", "2h", "1/3", "2/3", 0.3157]], "relaxed_in": "r²SCAN", "starting_structure": "a calculated one from the Open Quantum Materials Database"}, "values": {"plasma_frequency_eV": 4.04, "rms_fermi_velocity_1e5_m_per_s": 6.31, "resistivity_times_mean_free_path_1e-16_ohm_m2": 21.3, "lowest_plasma_frequency_eV": 2.33, "highest_plasma_frequency_eV": 4.67, "resistivity_times_mean_free_path_along_best_axis_1e-16_ohm_m2": 16.4, "resistivity_times_mean_free_path_along_worst_axis_1e-16_ohm_m2": 52.2}, "ground_state": {"method": "r²SCAN", "program": "dft", "energy_above_hull_meV_per_atom": 73, "magnetic_order": "none"}, "notes_on_the_results": {"notes": ["The plasma frequency is 4.67 eV in the ab plane and 2.33 along c, with a root mean square of 4.04. On their own k-mesh, these sums have 0.37 states per eV and atom at the Fermi level.", "The resistivity times λ is 16.4 × 10⁻¹⁶ Ω m² in the ab plane and 52.2 along c, with a harmonic mean of 21.3.", "The remaining notes are on the crystal's structure and ground state.", "The crystal lies 73 meV per atom above another structure of this formula, one built by analogy with a form of PbTaS₂, in space group P6_3/mmc.", "Another structure of this formula, a measured one (COD 1537921) in space group P-6m2 too but with its atoms arranged differently, lies 72 meV per atom below the crystal."]}, "run_times": {"this_property": ["r²SCAN single point with band energies, 5 runs (4 atoms, 605 k-points): from 8 s (bands at 84 k-points) to 14 s (bands at 420 k-points) on 4 vCPUs, summing to 55 s.", "BoltzTraP2, band interpolation and Boltzmann transport, 3 runs (4 atoms, 3 bands): from 9 s (84 irreducible k-points) to 10 s (420 irreducible k-points) on 4 vCPUs (Intel Xeon), summing to 28 s.", "Together these used 5.5 vCPU-minutes."]}}